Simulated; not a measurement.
{"formula": "Ca3La2PuN6", "space_group": "C2/m", "property": "relaxed structure and formation energy", "method": {"name": "r²SCAN", "program": "dft", "known_error": "On compounds of Pa to Cm in our tests, with or without rVV10, it missed over 50 measured formation enthalpies by 0.07 to 0.08 eV per atom and 147 volumes by 2.2% on average."}, "notes": ["A learned potential took the relaxation's first steps, and DFT finished it. No distortion of lower symmetry was looked for, except any that an order of spins or orbitals brings, so the crystal may be unstable against one.", "The values with spin–orbit coupling rest on a further run, with no atom moved and the spins started along c. All the others leave it out. With Pa to Cm we haven't tested the coupling's effect on the formation energy against measurement, and it can differ much between functionals and between programs.", "The hull is built from a list of measured and predicted phases of these elements, in the same method. Most of those were relaxed by a learned potential and then loosely by DFT, which in a few left the potential's cell as it was.", "In our tests the cohesive energies of Th to Cm missed by up to 1 eV per atom.", "The density takes Pu's mass number as 244.", "A label such as Ca1 counts that element's sites, in the structure's order.", "Our list of phases has no other structure of this formula, so none was compared.", "A partly filled 5f shell has several states in r²SCAN, and a calculation can end in one that is up to 0.1 eV per atom above the lowest, with another gap and another ranking of the magnetic orders.", "The moments on plutonium are the spins alone, without the orbital moment, which opposes the spin and is usually as large or larger. The real moments on plutonium, and their order, may be quite different, or they may vanish.", "Plutonium has no stable isotope, so this crystal is radioactive.", "r²SCAN can choose the wrong magnetic order, or give one to a crystal that really has none."], "structure": {"cell": {"a": 6.247, "b": 10.842, "c": 6.082, "beta": 110.09}, "sites": [["Ca", "2a", 0, 0, 0], ["Ca", "4g", 0, 0.3361, 0], ["La", "4h", 0, 0.1707, 0.5], ["Pu", "2d", 0, 0.5, 0.5], ["N", "4i", 0.2951, 0, 0.7076], ["N", "8j", 0.2292, 0.3485, 0.7332]], "relaxed_in": "r²SCAN", "before_relaxation": {"source": "a calculated one from the Alexandria database", "space_group": "C2/m", "cell": {"a": 6.264, "b": 10.889, "c": 6.101, "beta": 110.08}, "sites": [["Ca", "2a", 0, 0, 0], ["Ca", "4g", 0, 0.3417, 0], ["La", "4h", 0, 0.168, 0.5], ["Pu", "2d", 0, 0.5, 0.5], ["N", "4i", 0.2802, 0, 0.7137], ["N", "8j", 0.2215, 0.3531, 0.725]]}}, "values": {"formation_energy_eV_per_atom": -1.315, "energy_above_hull_meV_per_atom": 40, "cohesive_energy_eV_per_atom": 5.16, "band_gap_eV": 0.55, "gap_is_direct": false, "least_direct_gap_eV": 0.75, "density_g_per_cm3": 6.23, "volume_Å3_per_atom": 16.12, "magnetic_order": "antiferromagnetic", "kind_of_order_is_decided_in_this_method": true, "net_moment_μB_per_formula_unit": 0.0, "formation_energy_with_spin_orbit_eV_per_atom": -1.351, "band_gap_with_spin_orbit_eV": 0.54, "dimensions_of_bonding": 3, "is_polar": false, "nearest_neighbours_Å": {"Pu–N": 2.08, "Ca–N": 2.51, "La–N": 2.53}, "neighbours": {"Ca1": "6 N (4 at 2.51 and 2 at 2.97 Å) [CaN₆ octahedron, uneven bonds, angles 82 to 98°]", "Ca2": "6 N (2 at 2.51, 2 at 2.53 and 2 at 2.76 Å) [CaN₆ octahedron, angles 77 to 99°]", "La": "6 N (2 at 2.53, 2 at 2.56 and 2 at 2.61 Å), 6 Ca (4 at 3.53 and 2 at 3.56 Å), 3 La (2 at 3.57 and 1 at 3.70 Å) and 3 Pu (1 at 3.57 and 2 at 3.63 Å) [LaN₆ octahedron, angles 74 to 100°]", "Pu": "6 N (2 at 2.08 and 4 at 2.32 Å), 6 Ca (4 at 3.52 and 2 at 3.53 Å) and 6 La (2 at 3.57 and 4 at 3.63 Å) [PuN₆ octahedron, uneven bonds]", "N1": "1 Pu at 2.08 Å, 3 Ca (2 at 2.53 and 1 at 2.97 Å) and 2 La at 2.61 Å", "N2": "1 Pu at 2.32 Å, 3 Ca (2 at 2.51 and 1 at 2.76 Å) and 2 La at 2.53 and 2.56 Å"}, "shortest_distances_of_other_pairs_Å": {"Ca–Ca": 3.55}, "lowest_mixture_of_other_formulas": [{"formula": "Ca3PuN4", "space_group": "I4/mmm", "share_of_atoms": 0.667, "formation_energy_eV_per_atom": -1.268, "structure_is_by_analogy": true}, {"formula": "LaN", "space_group": "I4mm", "share_of_atoms": 0.333, "formation_energy_eV_per_atom": -1.531, "structure_is_from": "our own calculations"}], "energy_above_that_mixture_meV_per_atom": 40}, "notes_on_the_results": {"notes": ["Through its 6 N, each Ca shares edges with 6 Ca, 4 La and 2 Pu, and corners with 4 La and 2 Pu. Through its 6 N, La shares edges with 6 Ca, 3 La and 3 Pu, and corners with 6 Ca. Through its 6 N, Pu shares edges with 6 Ca and 6 La, and corners with 6 Ca.", "The formation energy is relative to fcc Ca, double hcp La, distorted δ-Pu (not its usual form, antiferromagnetic in r²SCAN, unlike the real metal) and N₂ molecules.", "The LaN in the mixture lies 12 meV per atom below a measured form, which is in space group Fm-3m (COD 1537959).", "Its gap is called direct or indirect in the zone of the magnetic cell, which is twice as large as the crystal's primitive cell and folds its bands. r²SCAN puts the filled 5f levels of plutonium too high and the empty ones too low, so the real gap may be much wider than r²SCAN's."]}, "run_times": {"relaxation_and_ground_state": ["The learned potential PET-OMat, first guess at the structure, which DFT may not use (12 atoms): 8 s on 4 vCPUs (AMD EPYC).", "r²SCAN single point, 3 runs (12 atoms): from 10 s (4×4×4 k-mesh, light settings) to 68 s (60 k-points, spin-polarised) on 4 vCPUs (Intel Xeon), summing to 2.2 min.", "r²SCAN single point, 18 runs (spin-polarised): from 18 s (24 atoms, 32 k-points, light settings) to 7.6 min (48 atoms, 16 k-points, light settings) on 16 vCPUs, summing to 28 min.", "r²SCAN relaxation, 2 runs (spin-polarised): 46 s (12 atoms, 96 k-points, 7 steps) and 9.2 min (24 atoms, 144 k-points, 11 steps) on 16 vCPUs.", "r²SCAN single point with band energies, 3 runs (24 atoms, spin-polarised): from 49 s (144 k-points, bands at 120 k-points) to 98 s (144 k-points, bands at 38 k-points) on 16 vCPUs, summing to 3.4 min.", "r²SCAN+SOC single point with band energies (24 atoms, 32 k-points, bands at 12 k-points): 4.4 min on 16 vCPUs (Intel Xeon).", "Together these used 12 vCPU-hours."]}}